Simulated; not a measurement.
{"formula": "LaNbO4", "space_group": "C2/c", "property": "thermal expansion", "method": {"name": "the quasi-harmonic approximation to first order (Grüneisen's relation), by finite displacements in r²SCAN", "program": "The DFT code for the forces and stresses, with our own scripts for the phonons and their sums", "known_error": "In our test of r²SCAN on 31 insulators without moments, mostly simple and all bonded in three dimensions, which left out unsettled results, the mean coefficient near 300 K was typically 9% from the measured one, and nine in ten were within 20%."}, "notes": ["Wavevectors q are in the reciprocal axes of the conventional cell.", "The remaining notes are on the crystal's structure and ground state.", "In a wide-gap oxide of Ti, V, Nb, Ta, Mo or W, the gap in r²SCAN is typically 0 to 15% below the measured edge of absorption, by our tests."], "caution": "Some of these results are doubtful; see the notes after them.", "values": {"mean_linear_expansion_at_300_K_1e-6_per_K": null}, "structure": {"cell": {"a": 7.401, "b": 11.563, "c": 5.241, "beta": 131.53}, "sites": [["La", "4e", 0, 0.1287, 0.25], ["Nb", "4e", 0, 0.6069, 0.25], ["O", "8f", 0.1497, 0.2949, 0.6602], ["O", "8f", 0.2386, 0.4665, 0.179]], "relaxed_in": "r²SCAN", "starting_structure": "a measured one from the Crystallography Open Database"}, "measured": ["The measured bulk modulus is 111 GPa, by compression to 3.3 GPa (quoted by Garg et al., arXiv:1912.07268, 2019).", "The measured linear thermal expansion is 16 × 10⁻⁶/K, a mean up to the transition to the tetragonal structure, from 323 to 773 K, by dilatometry, on a polycrystal (Dzierzgowski et al., Materials, 2022). Expansion usually quickens as a crystal warms, so a value that takes in higher temperatures tends to lie above the one at 300 K."], "ground_state": {"method": "r²SCAN", "program": "dft", "energy_above_hull_meV_per_atom": 0, "magnetic_order": "none"}, "notes_on_the_results": {"notes": ["The expansion isn't settled, since at the wavevectors that were sampled some modes change so steeply with strain that by 300 K the terms which this first-order theory leaves out are large. The mode most at fault lies at 50 cm⁻¹, with 43% of its kinetic energy on La, and has a Grüneisen parameter of 14.9. Taken at face value it gives a mean linear coefficient of 83.2 × 10⁻⁶/K. The numbers that follow may be far off, and aren't counted as results. The phonons are frozen waves at 3 special wavevectors, in supercells of up to 24 atoms, with the crystal pulled and pushed by up to 0.8%. The wavevectors were chosen from the lattice alone, since none of the learned potentials could guide the choice.", "At 300 K the mean linear coefficient is 83.2 × 10⁻⁶/K: 401 along a, 110 along b and 358 along c. The mean coefficient is 58.4 at 100 K and 78.8 at 200 K. By 400 K its length in one direction has changed by over 1.7%, beyond which this first-order theory isn't trusted. At face value, and if the crystal stays solid, it gives 84.1 at 400 K, 84.3 at 500 K, 84.2 at 700 K, 84.1 at 1000 K, 84.1 at 1300 K and an average of 84.2 from 300 to 1000 K, which isn't counted as a result. The modes and the stiffness are kept as at 0 K, so above 300 K a real crystal's coefficient usually rises further than these do.", "At 300 K the coefficient is the mean Grüneisen parameter, 3.01, times the heat capacity, 2.30 J/(K cm³), over three times the bulk modulus, 27.8 GPa by Reuss's bound, all at the volume that zero-point motion gives at 0 K. The first two multiply to the thermal pressure coefficient, by which the pressure rises at fixed volume: 6.92 MPa/K. The full quasi-harmonic approximation, which lets the crystal soften as it swells, runs away by 300 K. Here the full approximation takes each frequency as a straight line in the strain. In our test on seven cubic crystals, a fifth to a third of its rise over the first-order value came from that simplification.", "The lowest third of the modes, at 128 cm⁻¹ on average and with 45% of their kinetic energy on La, have a Grüneisen parameter of 4.85, and add 55.1 × 10⁻⁶/K to the mean coefficient. For the middle third (282 cm⁻¹, 84% on O) those are 2.68 and 26.9, and for the highest (605 cm⁻¹, 89% on O) 0.18 and 1.1. Each parameter may be off by 0.4 or more. Modes with a negative Grüneisen parameter cancel 7% of what the rest adds.", "In so low a symmetry the expansion's principal directions needn't be the cell's axes. The three principal coefficients are −395, 110 and 537 × 10⁻⁶/K at 300 K. The lowest lies at 68° to a, 90° to b and 64° to c, and the highest at 22° to a, 90° to b and 26° to c. At that rate β changes by +39.90° for each 1000 K.", "Zero-point motion changes the static crystal's volume by +0.90%, and warming to 300 K by a further +5.63%, which makes 14.91 Å³ per atom. The bulk modulus, 86.1 GPa in the static crystal, changes far more steeply with that than a crystal's usually does. So it isn't given when warm, and the coefficients, which are divided by it, are less sure. The heat capacity at 300 K is 19.5 J/(K·mol of atoms) at constant volume, and 23.9 at constant pressure.", "The calculated modes' frequencies follow, in cm⁻¹ at the volume of 0 K, with each one's Grüneisen parameter under an even pressure in brackets. At q = (1/2, 1/2, 0), which stands for 50.0% of the zone: 42 (34), 86 (6.40), 102 (2.01), 107 (0.19), 116 (1.30), 127 (7.67), 129 (0.90), 129 (6.52), 154 (−0.24), 166 (1.30), 171 (4.48), 172 (5.53), 181 (3.93), 196 (5.42), 212 (2.03), 213 (2.69), 253 (1.90), 282 (1.21), 291 (1.65), 322 (1.68), 336 (0.50), 340 (1.01), 353 (3.40), 381 (4.45), 394 (2.33), 403 (0.86), 426 (2.46), 443 (1.10), 611 (−1.79), 631 (−1.62), 639 (−2.10), 646 (−2.51), 704 (−0.83), 780 (−1.95), 801 (−0.71), 804 (−0.19). At q = (0, 0, 1/2), which stands for 25.0% of the zone: 2 × 73 (6.56), 2 × 107 (0.99), 2 × 118 (1.95), 2 × 135 (2.29), 2 × 174 (5.66), 2 × 182 (5.66), 2 × 194 (2.97), 2 × 223 (9.65), 2 × 286 (1.04), 2 × 297 (1.82), 2 × 335 (1.67), 2 × 362 (−1.02), 2 × 395 (3.57), 2 × 425 (2.17), 2 × 620 (−2.96), 2 × 661 (−1.47), 2 × 723 (−1.32), 2 × 799 (−0.77). At q = (1, 0, 1/2), which stands for 25.0% of the zone: 2 × 81 (4.94), 2 × 90 (2.59), 2 × 115 (4.10), 2 × 134 (0.29), 2 × 170 (7.76), 2 × 181 (4.29), 2 × 191 (4.85), 2 × 220 (3.02), 2 × 278 (3.75), 2 × 305 (1.36), 2 × 337 (0.64), 2 × 376 (1.05), 2 × 397 (3.57), 2 × 423 (2.55), 2 × 629 (−3.25), 2 × 643 (−1.61), 2 × 726 (−1.33), 2 × 802 (−0.58).", "In DFT the crystal has no imaginary mode at the wavevectors that were calculated for these numbers, at the volume that it has at rest. But in the learned potentials PET-MAD and PET-OMat, which relax the structure in place of DFT, the crystal has imaginary modes of 57i and 29i cm⁻¹ at rest or under a slight strain. None of the distortions that DFT tried, frozen in with nothing relaxed, lowers its energy noticeably. If it has a very soft mode after all, so few wavevectors miss what that adds. Left out are defects, melting and other changes of phase, and any anharmonicity beyond the modes' shift with strain.", "A separate calculation of its harmonic spectrum, by frozen waves, found no imaginary mode at its own wavevectors."]}, "run_times": {"this_property": ["The learned potential PET-MAD, relaxation, and quasi-harmonic phonons in supercells (12-atom unit cell): 3.9 min on 4 vCPUs (Intel Xeon).", "The learned potential PET-OMat, relaxation, and quasi-harmonic phonons in supercells (12-atom unit cell): 2.5 min on 4 vCPUs (Intel Xeon).", "The learned potential PET-MAD, search for soft phonons and shears in small supercells, with nothing relaxed (12-atom unit cell, 6 irreducible q-points): 40 s on 4 vCPUs (AMD EPYC).", "The learned potential PET-OMat, search for soft phonons and shears in small supercells, with nothing relaxed (12-atom unit cell, 6 irreducible q-points): 30 s on 4 vCPUs (AMD EPYC).", "r²SCAN single point, 6 runs: from 10 s (12 atoms, 224 k-points) to 17 s (24 atoms, 126 k-points) on 16 vCPUs (AMD EPYC), summing to 80 s.", "r²SCAN single point, 337 runs: from 10 s (12 atoms, 144 k-points) to 74 s (24 atoms, 36 k-points) on 4 vCPUs (AMD EPYC), summing to 2.9 h.", "Together these used 13 vCPU-hours."]}}